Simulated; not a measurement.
{"formula": "NiCu", "space_group": "Pnma", "property": "plasma frequency and Fermi velocity", "method": {"name": "r²SCAN", "program": "The DFT code and BoltzTraP2 26.3.1", "known_error": "In our tests on 28 metals, its plasma frequencies missed the measured ones by 13% in the median and were mostly too high, most of all in the magnets Fe and FeSn, at 1.7 and 2.6 times the measured."}, "notes": ["BoltzTraP2 interpolated the bands from 1323 irreducible k-points. The sums over the Fermi surface are at 300 K, without spin–orbit coupling. The plasma frequency is Drude's, unscreened. All electrons are taken to have one mean free path λ, which isn't calculated. Correlations that make electrons heavier are left out.", "These are the figures of the magnetic order that is given, and can change much with that order.", "The remaining notes are on the crystal's structure and ground state.", "r²SCAN can give a metal moments that are too large, or that the real one lacks, and can choose the wrong order."], "caution": "The crystal's structure or ground state is in some doubt; see the notes after the results.", "values": {"plasma_frequency_eV": 5.33, "rms_fermi_velocity_1e5_m_per_s": 4.09, "resistivity_times_mean_free_path_1e-16_ohm_m2": 10.4, "lowest_plasma_frequency_eV": 5.27, "highest_plasma_frequency_eV": 5.41, "resistivity_times_mean_free_path_along_best_axis_1e-16_ohm_m2": 9.51, "resistivity_times_mean_free_path_along_worst_axis_1e-16_ohm_m2": 12.1, "spin_polarisation_of_current_percent": 77}, "structure": {"cell": {"a": 7.088, "b": 3.511, "c": 7.018}, "sites": [["Ni", "4c", 0.121, 0.25, 0.0001], ["Ni", "4c", 0.3741, 0.25, 0.2531], ["Cu", "4c", 0.1264, 0.25, 0.5011], ["Cu", "4c", 0.3749, 0.25, 0.7504]], "relaxed_in": "r²SCAN", "starting_structure": "a calculated one from the Alexandria database"}, "ground_state": {"method": "r²SCAN", "program": "dft", "energy_above_hull_meV_per_atom": 52, "magnetic_order": "ferromagnetic"}, "notes_on_the_results": {"notes": ["The plasma frequency is 5.41 eV along a, 5.33 along b and 5.27 along c, with a root mean square of 5.33.", "The resistivity times λ is 9.51 × 10⁻¹⁶ Ω m² along b, 9.91 along a and 12.1 along c, with a harmonic mean of 10.4.", "The mean plasma frequency is 5.02 eV for the majority spin and 1.79 eV for the minority spin, which add in squares. In these sums the two spins have 0.17 and 0.54 states per eV and atom, with root-mean-square velocities of 7.97 and 1.57 × 10⁵ m/s. With one relaxation time, the current's spin polarisation is 77%, in favour of the majority spin.", "The remaining notes are on the crystal's structure and ground state.", "Another structure of this formula, one from the Materials Project in space group R-3m, lies 13 meV per atom below the crystal."]}, "run_times": {"this_property": ["r²SCAN single point with band energies, 17 runs (16 atoms, 500 k-points, spin-polarised): from 46 s (bands at 84 k-points) to 74 s (bands at 220 k-points) on 16 vCPUs (AMD EPYC), summing to 17 min.", "BoltzTraP2, band interpolation and Boltzmann transport, 4 runs (16 atoms, 26 bands): from 31 s (208 irreducible k-points) to 49 s (1,323 irreducible k-points) on 4 vCPUs (AMD EPYC), summing to 2.5 min.", "Together these used 4.7 vCPU-hours."]}}